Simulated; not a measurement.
{"formula": "UO2", "space_group": "Fm-3m", "property": "relaxed structure and ground state", "method": {"name": "HSEsol", "program": "dft", "in_general": "The crystal is relaxed with density functional theory in a plane-wave PAW code, using HSEsol, a hybrid of PBEsol with a quarter of exact exchange at short range, with spin. DFT starts from a learned potential's guess (PET-MAD or PET-OMat) where that lies near the starting structure, and from the starting structure too where the guess goes far. A few collinear magnetic orders are tried wherever a moment survives, and the relaxation keeps the starting symmetry unless such an order lowers it. All this is at 0 K, for perfectly ordered crystals, without zero-point energy, spin–orbit coupling, a Hubbard U or long-range dispersion forces. Here r²SCAN relaxes each crystal first and searches its magnetic orders. HSEsol then relaxes it again on a coarser k-mesh, and its energy is corrected to the usual mesh by the change that r²SCAN shows between the two. In HSE06, where we tested it, that leaves an error of about 2 meV per atom in an insulator, and up to 20 in a metal. Where both functionals give a crystal no moments and a gap of over 0.15 eV, and r²SCAN shows that the coarser mesh displaces its structure, that is corrected in the same way.", "caveats": ["Elemental U has several states of the f electrons in HSEsol, and we haven't checked that the lowest is found. So a formation energy is less sure than usual.", "The moments on uranium are the spins alone, without the orbital moment, which opposes the spin and is usually as large or larger. The real moments on uranium, and their order, may be quite different, or they may vanish.", "HSEsol keeps HSE06's screening length, which HSE06's authors chose partly by its agreement with 13 solids' measured band gaps, and this crystal may have been among them."]}, "notes": ["The moments on uranium are the spins alone, without the orbital moment, which opposes the spin and is usually as large or larger. The real moments on uranium, and their order, may be quite different, or they may vanish.", "Uranium has no stable isotope, so this crystal is radioactive.", "Elemental U has several states of the f electrons in HSEsol, and we haven't checked that the lowest is found. So a formation energy is less sure than usual."], "values": {"volume_Å3_per_atom": 13.25, "density_g_per_cm3": 11.28, "formation_energy_eV_per_atom": -3.781, "band_gap_eV": 2.28, "least_direct_gap_eV": 2.28, "magnetic_order": "antiferromagnetic", "net_spin_moment_μB_per_formula_unit": 0.0, "largest_atomic_spin_moment_μB": 1.69}, "structure": {"cell": {"a": 5.418}, "sites": [["U", "4a", 0, 0, 0], ["O", "8c", 0.25, 0.25, 0.25]], "relaxed_in": "HSEsol", "starting_structure": "a measured one from the Crystallography Open Database", "before_relaxation": {"space_group": "Fm-3m", "cell": {"a": 5.468}, "sites": [["U", "4a", 0, 0, 0], ["O", "8c", 0.25, 0.25, 0.25]]}}, "measured": ["Measured at an unlisted temperature: a = 5.468 Å (Wyckoff, Crystal Structures, volume 1, 1963; COD 9009049). The relaxed volume is 2.7% smaller."], "notes_on_the_results": {"notes": ["Relaxed UO₂: space group Fm-3m, 3 atoms in the primitive cell, 13.25 Å³ per atom, 11.28 g/cm³", "Neighbours: U has 8 O at 2.35 Å [UO₈ cube]. O has 4 U at 2.35 Å. The shortest U–U distance is 3.83 Å.", "Formation energy: −3.781 eV per atom, from α-U (space group Cmcm) and O₂ molecules.", "Magnetism: antiferromagnetic, with no net moment. Spins are opposed in half of the U–U pairs at 3.83 Å and in all at 5.42 Å. The spins form alternating (111) layers, 3.1 Å apart. The moments within atomic spheres, whose radii are about 0.4 of each atom's shortest bond and so grow with it, are U ±1.69 μB. r²SCAN searched the magnetic orders from 22 collinear starts, and its best with opposed spins was then relaxed in HSEsol, as were parallel spins. In HSEsol it lies 11.6 meV per U below them. In r²SCAN itself, the best order with opposed spins lies 7.9 meV per U below parallel spins.", "This order strains the crystal by up to 2.2%, which is averaged out in the structure above. Before that averaging, U has 8 O (4 at 2.31 and 4 at 2.38 Å).", "r²SCAN had relaxed the crystal to 13.62 Å³ per atom.", "Band gap (HSEsol): 2.28 eV, direct. That is in the zone of the magnetic cell, which is twice as large as the crystal's primitive cell and folds its bands. On this structure r²SCAN's gap is 0.39 eV, and its least direct gap is 0.45 eV."]}, "run_times": {"this_calculation": ["r²SCAN single point, 35 runs: from 2 s (3 atoms, 432 k-points, light settings) to 77 s (6 atoms, 512 k-points, spin-polarised) on 4 vCPUs (AMD EPYC), summing to 10 min.", "r²SCAN single point (6 atoms, 512 k-points, spin-polarised): 91 s on 16 vCPUs (AMD EPYC).", "r²SCAN relaxation, 5 runs (spin-polarised): from 13 s (3 atoms, 1,024 k-points, 5 steps) to 65 s (3 atoms, 8×8×8 k-mesh, 10 steps) on 4 vCPUs (AMD EPYC), summing to 3.3 min.", "r²SCAN relaxation, 5 runs (spin-polarised): from 11 s (12 atoms, 147 k-points, 4 steps) to 4.8 min (6 atoms, 256 k-points, 11 steps) on 16 vCPUs, summing to 6.4 min.", "r²SCAN relaxation, with its SCF unconverged (6 atoms, 256 k-points, spin-polarised): 35 s on 16 vCPUs (Intel Xeon).", "HSEsol single point, 4 runs (spin-polarised): from 27 s (3 atoms, 6×6×6 k-mesh) to 1.9 min (6 atoms, 108 k-points) on 16 vCPUs, summing to 4.0 min.", "PBEsol+U single point, 7 runs (spin-polarised): from 1 s (3 atoms, 4×4×4 k-mesh) to 7 s (6 atoms, 32 k-points) on 4 vCPUs (AMD EPYC), summing to 24 s.", "PBEsol+U search for the lowest filling of the orbitals, 3 runs (spin-polarised, light settings): from 6 s (3 atoms, 4×4×4 k-mesh) to 14 s (6 atoms, 32 k-points) on 4 vCPUs (AMD EPYC), summing to 31 s.", "HSEsol relaxation, 2 runs (spin-polarised): 82 s (3 atoms, 6×6×6 k-mesh, 6 steps) and 9.7 min (6 atoms, 108 k-points, 7 steps) on 16 vCPUs (AMD EPYC).", "r²SCAN single point with band energies (6 atoms, 500 k-points, bands at 393 k-points, spin-polarised): 20 s on 16 vCPUs (Intel Xeon).", "r²SCAN single point with band energies, 2 runs (6 atoms, 500 k-points, spin-polarised): 21 s (bands at 15 k-points) and 24 s (bands at 31 k-points) on 4 vCPUs (AMD EPYC).", "HSEsol single point with band energies, 2 runs (6 atoms, 100 k-points, bands at 3 k-points, spin-polarised): 84 s to 3.4 min each on 16 vCPUs.", "Together these used 8.7 vCPU-hours."]}}